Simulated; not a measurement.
{"formula": "ZrTi2Pd3", "space_group": "P4/mmm", "property": "optical response and colour of a metal", "method": {"name": "r²SCAN", "program": "dft", "known_error": "In our tests on 21 metals, its reflectance near 633 nm missed the measured one by 4 percentage points in the median, but by 19 to 28 in copper, TiN and AuAl₂, and in an earlier test by 38 in VN."}, "notes": ["The spectrum is that of independent particles, without local fields or spin–orbit coupling. The free electrons' damping isn't calculated, but taken as 0.1 eV. The transitions between bands are smeared by 0.1 eV, and their lifetimes, which would smooth peaks and dips, are left out.", "A reflectance is a flat surface's at normal incidence, and the colour is that of its mirror reflection in daylight. They and ε are means over polarisations. The film is free-standing and has that mean ε, and the sunlight is AM1.5G. The sphere is far smaller than the wavelength, and a value for a range is a mean over photon energy. The dip is the lowest clear local minimum from 390 to 750 nm, and its place is only rough.", "These are the figures of the magnetic order that is given, and can change much with that order. The plasma energy and colour can be far off if the moments are false.", "The lowest plasmon is taken as the first energy at which ε₁ rises through zero with an ε₂ under 2, or under 5 if that zero is sharp. The strongest peak of energy loss can lie far higher. Over 8 eV ε₁ often grazes zero, so the plasmon can be many eV wide, and another zero could have counted. Its energy hasn't been tested against measurement.", "The remaining notes are on the crystal's structure and ground state.", "r²SCAN can give a metal moments that are too large, or that the real one lacks, and can choose the wrong order."], "values": {"unscreened_plasma_energy_of_free_electrons_eV": 4.84, "least_unscreened_plasma_energy_over_polarisations_eV": 4.76, "polarisation_of_plasmon_and_onset": "none, as they are those of the mean ε", "lowest_plasmon_eV": 11.5, "interband_onset_eV": null, "reflectance_percent": {"450 nm": 41, "550 nm": 53, "633 nm": 62, "650 nm": 63}, "permittivity_at_633_nm": {"ε1": -8.5, "ε2": 14}, "dip_in_reflectance": {"wavelength_nm": 440, "reflectance_percent": 41}, "interband_ε2": {"0.5 eV": 115, "0.75 eV": 58, "1 eV": 38, "1.25 eV": 28, "1.5 eV": 22, "2 eV": 13, "3 eV": 11, "5 eV": 11}, "plasmonic_quality_−ε1/ε2_at_633_nm": 0.62, "colour_CIELAB": {"L*": 78, "a*": 3, "b*": 11, "C*": 12}, "sunlight_absorbed_by_an_opaque_piece_percent": 35, "daylight_through_a_10_nm_film_percent": 34, "width_of_hyperbolic_range_eV": 0.0, "absorption_of_a_small_sphere_in_water_um2_per_um3": {"400 to 700 nm": 21, "700 to 1350 nm": 4.7}, "mean_interband_ε2_from_800_to_2500_nm": 45}, "structure": {"cell": {"a": 2.904, "c": 11.606}, "sites": [["Zr", "1a", 0, 0, 0], ["Ti", "2g", 0, 0, 0.3385], ["Pd", "1d", 0.5, 0.5, 0.5], ["Pd", "2h", 0.5, 0.5, 0.182]], "relaxed_in": "r²SCAN", "starting_structure": "a calculated one from the Alexandria database"}, "ground_state": {"method": "r²SCAN", "program": "dft", "energy_above_hull_meV_per_atom": 84, "magnetic_order": "antiferromagnetic"}, "notes_on_the_results": {"notes": ["The free electrons' plasma energy is 4.84 eV (4.8 across c and 5.0 along c). The mean ε₁ first rises through zero at 2.74 eV, but with an ε₂ of 10 that is too damped to count as a plasmon. The lowest zero that is sharp, or has little loss, is the plasmon at 11.50 eV.", "Up to 8 eV, the mean ε₂ of the transitions between bands has a local peak of 13 at 4.7 eV. It is already over 1 at 0.3 eV, the lowest energy that is looked at, so no onset is given. A clear window, in which it stays under 1 just above the plasmon, is looked for only where the plasmon lies under 5 eV.", "At 633 nm, by axis, ε is −11 + 16i across c and −3.7 + 10i along c. Depending on the polarisation, it reflects 67% across c and 52% along c, a contrast of 15 points.", "The absorption of a small sphere of it in water has no strong, clear peak between 0.5 and 5 eV, but rises to 53 μm² per μm³ by 5 eV. The sphere's plasmon needs ε₁ near −3.5 and a small ε₂.", "From 3.67 eV to 4.78 eV, ε₁ is negative for one polarisation and positive for another, and that is the widest of several such stretches. But to count as hyperbolic it has to be larger in size than ε₂ in both, and no such range is 0.05 eV wide. Within that stretch it comes nearest at 4.60 eV, where ε is −2.8 + 11i across c and 4.0 + 17i along c."]}, "run_times": {"this_property": ["r²SCAN single point with independent-particle optics (6 atoms, 864 k-points, 432-point k-mesh for the optics, 107 bands, k·p interpolation between the k-points, spin-polarised): 3.0 min on 4 vCPUs (Intel Xeon)."]}}